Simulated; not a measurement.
{"formula": "CaB3O3(OH)5·4H2O", "space_group": "P2_1/c", "property": "the elastic constants, and the bulk, shear and Young's moduli", "method": {"name": "small strains, starting from the crystal as relaxed in revPBE+D3", "program": "our DFT code", "run_in": "revPBE+D3", "as_run": ["Our DFT code strained the relaxed crystal, in revPBE+D3."], "in_general": "The cell is strained slightly along each independent direction, its atoms are relaxed, and the elastic constants are read from the stresses, in the ground state's own method and magnetic order. The moduli are Hill's means for a dense polycrystal at 0 K. They say how a perfect crystal gives at first, and nothing of when it yields or breaks. Our DFT code, VASP or ABINIT gives the forces and stresses, and our own scripts fit the constants to them. Outside our DFT code they also relax the atoms, and they correct VASP's stress for its cutoff.", "caveats": ["The moduli of chains, molecules or separate atoms can depend strongly on how dispersion forces are treated. In our tests on seven such crystals, rVV10 multiplied r²SCAN's bulk modulus by 1.0 to 2.1, most in a noble gas and least in those with hydrogen bonds."]}, "notes": ["Our DFT code strained the relaxed crystal, in revPBE+D3.", "The moduli of chains, molecules or separate atoms can depend strongly on how dispersion forces are treated. In our tests on seven such crystals, rVV10 multiplied r²SCAN's bulk modulus by 1.0 to 2.1, most in a noble gas and least in those with hydrogen bonds."], "structure": {"cell": {"a": 8.275, "b": 12.089, "c": 10.608, "beta": 114.13}, "sites": [["Ca", "4e", 0.1674, 0.1297, 0.0351], ["H", "4e", 0.0255, 0.7065, 0.7817], ["H", "4e", 0.1747, 0.7344, 0.0117], ["H", "4e", 0.227, -0.0297, 0.4505], ["H", "4e", 0.1755, 0.1225, 0.5833], ["H", "4e", 0.3062, 0.0923, 0.3269], ["H", "4e", 0.3235, 0.6069, 0.6374], ["H", "4e", 0.3361, 0.6106, 0.832], ["H", "4e", 0.365, 0.1643, 0.6009], ["H", "4e", 0.2905, 0.1151, 0.8268], ["H", "4e", 0.3568, 0.7381, 0.8151], ["H", "4e", 0.3624, 0.2192, 0.3337], ["H", "4e", 0.4211, 0.6207, 0.16], ["H", "4e", 0.511, 0.6093, 0.5654], ["B", "4e", 0.0206, 0.5372, 0.7562], ["B", "4e", 0.1734, 0.6097, 0.4236], ["B", "4e", 0.216, 0.5712, 0.2075], ["O", "4e", -0.0029, 0.6526, 0.7066], ["O", "4e", 0.0248, 0.5311, 0.3682], ["O", "4e", 0.0984, 0.0152, 0.6713], ["O", "4e", 0.093, 0.7134, 0.4464], ["O", "4e", 0.2072, 0.5155, 0.854], ["O", "4e", 0.2362, 0.1791, 0.5524], ["O", "4e", 0.2594, 0.6307, 0.3266], ["O", "4e", 0.295, 0.5953, 0.1168], ["O", "4e", 0.3101, 0.5635, 0.5547], ["O", "4e", 0.3618, 0.1484, 0.2864], ["O", "4e", 0.3736, 0.1474, 0.9133], ["O", "4e", 0.408, 0.6661, 0.8068]], "relaxed_in": "revPBE+D3", "starting_structure": "one from the Crystallography Open Database (Clark, Acta Crystallographica, 1959, doi:10.1107/S0365110X59000457), to which we added H by geometry"}, "values": {"bulk_modulus_in_GPa": 30, "shear_modulus_in_GPa": 17, "Young's_modulus_in_GPa": 44}, "notes_on_the_results": {"notes": ["Elastic constants in GPa (atoms relaxed under strains of about 1%, x along a and y in the plane of a and b): C₁₁ = 59.8, C₁₂ = 16.9, C₁₃ = 17.7, C₂₂ = 56.0, C₂₃ = 17.4, C₃₃ = 54.4, C₄₄ = 20.8, C₅₅ = 13.5, C₆₆ = 16.7, C₁₅ = 0.2, C₂₅ = −1.6, C₃₅ = −8.5, C₄₆ = −3.3.", "A polycrystal, by Hill's mean: bulk modulus 30.0 GPa, shear modulus 17.3 GPa, Young's modulus 43.6 GPa, Poisson's ratio 0.26."]}, "run_times": {"this_calculation": ["Our DFT code, revPBE+D3 relaxation in a fixed cell for the elastic constants, 9 runs (116 atoms, 20 k-points): from 40 s to 80 s (both of those: 7 steps) on 16 vCPUs, summing to 8.0 min."]}}